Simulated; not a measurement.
{"formula": "MoTe2", "space_group": "Cmce", "property": "one free layer's structure and bands, and the energy to peel it off the crystal", "method": {"name": "r²SCAN+rVV10, with HSE06 for the gap that is marked so", "program": "dft", "known_error": "In our tests its exfoliation energies lay within the wide scatter of measurements for three crystals and 35% under the one measurement for a fourth, the gaps of 11 monolayers were on average a fifth narrower than tunnelling spectra give on a substrate (which itself narrows them), and the ionisation energies of three dichalcogenides were within 0.15 eV of the usual values on a substrate, so that with the narrow gaps their affinities came out 0.4 to 0.6 eV too large, while wide-gap BN's ionisation energy was 1.5 eV too small. Those tests were all without HSE06."}, "notes": ["The layer's other figures leave out spin–orbit coupling.", "The shortest contact between the crystal's layers is Te–Te.", "The layer was relaxed with about 14 Å of vacuum between its images, keeping its symmetry, and wasn't tested for distortions or unstable vibrations. Its cell is converged to about 0.3% by its stress, with any steps made between relaxations in fixed cells.", "The space group and the ground state are the bulk crystal's, as are the sizes of the errors in the later notes, though their warnings about the method hold for the layer too.", "The remaining notes are on the crystal's structure and ground state.", "Without spin–orbit coupling, a narrow gap in r²SCAN+rVV10 of a compound of Sb, Te, Hg or Tl can be too wide as well as too narrow."], "caution": "Some of these results are doubtful; see the notes after them.", "values": {"exfoliation_energy_meV_per_Å2": 19.9, "exfoliation_energy_meV_per_atom": 72, "exfoliation_energy_from_a_better_stacking_meV_per_Å2": 22.6, "layer_band_gap_eV": 1.17, "layer_gap_is_direct": true, "layer_valence_top_at": "K", "layer_conduction_bottom_at": "K", "layer_band_gap_hse06_eV": 1.51, "layer_band_gap_with_spin_orbit_eV": 1.03, "layer_ionisation_energy_eV": 5.08, "layer_electron_affinity_eV": 3.9, "layer_magnetic_order": "none", "layer_thickness_between_outermost_nuclei_Å": 3.59, "layer_strain_when_freed_percent": {"least": -0.3, "greatest": 0.0}, "layer_spacing_in_the_crystal_Å": 7.25, "shortest_contact_between_layers_Å": 4.07}, "structure": {"free_layer": {"layer_group_in_its_standard_setting": "p-6m2", "cell": {"a": 3.539, "b": 3.539, "gamma": 120.0}, "columns": ["element", "x", "y", "height_Å"], "atoms": [["Mo", 0.3333, 0.6667, 0.0], ["Te", 0.6667, 0.3333, -1.794], ["Te", 0.6667, 0.3333, 1.794]], "relaxed_in": "r²SCAN+rVV10"}, "bulk_crystal": {"cell": {"a": 3.551, "b": 6.132, "c": 28.989}, "sites": [["Mo", "8f", 0, 0.001, 0.125], ["Te", "8f", 0, 0.1674, 0.3132], ["Te", "8f", 0, 0.1673, 0.4368]], "relaxed_in": "r²SCAN+rVV10", "starting_structure": "a calculated one from the Open Quantum Materials Database"}}, "ground_state": {"method": "r²SCAN+rVV10", "program": "dft", "energy_above_hull_meV_per_atom": 12, "magnetic_order": "none"}, "notes_on_the_results": {"notes": ["By an estimate from runs of rigid layers, the crystal would gain 2.6 meV/Å² by sliding its layers to another stacking.", "Where the edges lie is less sure than the gap, since other valleys may come close.", "In HSE06, by the DFT code, at the same positions and without spin–orbit coupling, the layer's gap is 1.51 eV, direct or nearly so. The crystal's gap in HSE06 is 1.34 eV.", "In the DFT code's r²SCAN+rVV10, the layer's gap is 1.03 eV with spin–orbit coupling and 1.17 eV without.", "The remaining notes are on the crystal's structure and ground state.", "The crystal's relaxation began in space group C222_1 with 12 atoms in the primitive cell, and ended within 0.03 Å of the higher symmetry of space group Cmce.", "The crystal lies 12 meV per atom above another structure of this formula, a measured one (COD 9009147) in space group P6_3/mmc."]}, "run_times": {"this_property": ["r²SCAN+rVV10 single point, 4 runs: from 6 s (3 atoms, 72 k-points, cell with vacuum) to 50 s (12 atoms, 162 k-points) on 4 vCPUs (AMD EPYC), summing to 78 s.", "r²SCAN+rVV10 single point, 17 runs (12 atoms, 162 k-points): 11 to 30 s each on 16 vCPUs (AMD EPYC), summing to 5.9 min.", "r²SCAN+rVV10 relaxation in a fixed cell, 3 runs (3 atoms, 81 k-points, cell with vacuum): from 9 s (4 steps) to 11 s (5 steps) on 4 vCPUs (AMD EPYC), summing to 31 s.", "r²SCAN+rVV10 single point with band energies, 4 runs (3 atoms, 49 k-points, cell with vacuum): from 7 s (bands at 11 k-points) to 13 s (bands at 53 k-points) on 4 vCPUs (AMD EPYC), summing to 41 s.", "HSE06 single point with band energies, 2 runs: 69 s (3 atoms, 128 k-points, bands at 4 k-points, cell with vacuum) and 2.1 min (12 atoms, 64 k-points, bands at 5 k-points) on 16 vCPUs (AMD EPYC).", "r²SCAN+rVV10+SOC single point with band energies (3 atoms, 72 k-points, bands at 11 k-points, cell with vacuum): 17 s on 4 vCPUs (AMD EPYC).", "r²SCAN+rVV10+SOC single point with band energies (3 atoms, 72 k-points, with a search for the band edges over many further k-points, cell with vacuum): 11 s on 16 vCPUs (AMD EPYC).", "Together these used 2.7 vCPU-hours."]}}